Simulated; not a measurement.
{"formula": "TlBe2NpCl8", "space_group": "R-3", "property": "Bader charges", "method": {"name": "r²SCAN+U (U = 1 eV on Np), with Bader's analysis of the density", "program": "our DFT code", "known_error": "In our tests on over 100 crystals, our DFT code's and VASP's mean charges of an element differed by 0.01 e in the median, and by about 0.3 e at most, in perchlorates, where our DFT code's match a calculation with all the electrons."}, "notes": ["A Bader charge is not an oxidation state: in a salt it's usually smaller, and in an alloy it also counts how the atoms share the space.", "Our own script averages the atoms' charges, and gives any maximum of the density on a bond between two like atoms of a non-metal or metalloid to those atoms.", "The values leave out spin–orbit coupling.", "The remaining notes are on the crystal's structure and ground state.", "The ground state's moments on neptunium are the spins alone, without the orbital moments that spin–orbit coupling brings. The real moments on neptunium, and their order, may be quite different, or they may vanish.", "r²SCAN+U can choose the wrong magnetic order, or give one to a crystal that really has none."], "caution": "The crystal's structure or ground state is in some doubt; see the notes after the results.", "values": {"mean_charges_e": {"Tl": 0.83, "Be": 1.72, "Np": 2.15, "Cl": -0.8}, "mean_basin_volumes_Å3": {"Tl": 33.1, "Be": 1.8, "Np": 21.3, "Cl": 31.0}}, "structure": {"cell": {"a": 6.186, "c": 27.739}, "sites": [["Tl", "3a", 0, 0, 0], ["Be", "6c", 0, 0, 0.2546], ["Np", "3b", 0, 0, 0.5], ["Cl", "6c", 0, 0, 0.3242], ["Cl", "18f", 0.0154, 0.3187, 0.7727]], "relaxed_in": "r²SCAN+U (U = 1 eV on Np)", "starting_structure": "a calculated one from the Alexandria database"}, "ground_state": {"method": "r²SCAN+U", "program": "our DFT code", "energy_above_hull_meV_per_atom": 56, "magnetic_order": "ferromagnetic", "kind_of_order_is_decided_in_this_method": false}, "notes_on_the_results": {"notes": ["The remaining notes are on the crystal's structure and ground state.", "The magnetic order is undecided, since the lowest states are too close to rank with confidence."]}, "run_times": {"this_property": ["Our DFT code, r²SCAN+U single point with Bader charges (12 atoms, 196 k-points, spin-polarised): 32 s on 16 vCPUs (Intel Xeon)."]}}